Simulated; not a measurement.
{"series": "recombinative desorption, as the reaction changes (crystal: Si; face: (001)-2×1; cover of the other sites: H; site: two neighbouring top atoms that aren't dimerised)", "what_changes": "the reaction", "about": "These values are gathered from the members' own records, and the series may have further members that aren't given here. A pair of members is compared in the methods that have both. The methods disagree on it if two put it in opposite orders, each by more than any stated margin, and it's otherwise too close to tell if one is within that margin. Signs are counted likewise. A percentage is null where the mean size is within the margin. Agreement between methods doesn't show that they're right.", "quantities": [{"quantity": "the barrier from the lowest earlier minimum on the surface to the saddle, in eV", "methods_and_checks": ["Plane-wave PAW DFT on slabs in the DFT code, with no zero-point terms. A learned potential proposed the structures, r²SCAN+rVV10 converged them, and any other method is a single point on those. This sort of step missed our check against measurements. Against 6 measured barriers to the desorption of H₂ from Si, Ge and diamond, and of HCl and HBr from Ge, with zero-point terms added and the lowest of our mechanisms for each, r²SCAN+rVV10 was off by 0.33 eV on average (15% of their mean size), and too high in 4. On the same structures the error was 0.34 eV (15%) in HSE06-D3(BJ), 0.43 eV (19%) in rev-vdW-DF2, 0.49 eV (21%) in RPBE. Of 8 differences over 0.3 eV between those cases, r²SCAN+rVV10 had the right sign in 8, and was off by 0.63 eV (39%) on average. Most of the references rest on desorption peaks with an assumed prefactor, and are uncertain by about 15%. The largest misses, on diamond, are each for one mechanism. RPBE has no dispersion term, so can put a state that dispersion binds, as it does a large adsorbed molecule, far too high. The methods' agreement is therefore also counted without it. A value “on a cluster” is a hybrid's on the slab, corrected to the named method on a cluster that is cut from it, and so isn't independent of that hybrid's."], "members": [{"member": "Cl* + H* → HCl(g), with one atom from each of two neighbouring top atoms that aren't dimerised (SiH–Cl and SiH–H)", "r²SCAN+rVV10": 2.11, "CCSD(T) on a cluster": 2.37, "HSE06-D3(BJ)": 2.18, "rev-vdW-DF2": 1.97, "RPBE": 2.0, "ωB97M-V": 2.37}, {"member": "H* + H* → H₂(g), with one atom from each of two neighbouring top atoms that aren't dimerised (SiH–H and SiH–H)", "r²SCAN+rVV10": 2.71, "CCSD(T) on a cluster": 3.02, "HSE06-D3(BJ)": 2.65, "rev-vdW-DF2": 2.59, "RPBE": 2.55, "ωB97M-V": 2.99}], "agreement": {"margin": 0.03, "all methods but CCSD(T) on a cluster and RPBE": {"on_each_member's_sign": {"agree": 2, "disagree": 0}, "on_each_pair's_order": {"agree": 1, "disagree": 0}}, "all methods": {"on_each_member's_sign": {"agree": 2, "disagree": 0}, "on_each_pair's_order": {"agree": 1, "disagree": 0}}, "HSE06-D3(BJ) against r²SCAN+rVV10": {"on_each_member's_sign": {"agree": 2, "disagree": 0}, "on_each_pair's_order": {"agree": 1, "disagree": 0}, "mean_difference": 0.005, "mean_absolute_difference_as_percent_of_the_mean_size": 2.7, "mean_absolute_difference_in_changes_between_members_as_percent_of_their_mean_size": 21.7}, "rev-vdW-DF2 against r²SCAN+rVV10": {"on_each_member's_sign": {"agree": 2, "disagree": 0}, "on_each_pair's_order": {"agree": 1, "disagree": 0}, "mean_difference": -0.13, "mean_absolute_difference_as_percent_of_the_mean_size": 5.4, "mean_absolute_difference_in_changes_between_members_as_percent_of_their_mean_size": 3.3}, "ωB97M-V against r²SCAN+rVV10": {"on_each_member's_sign": {"agree": 2, "disagree": 0}, "on_each_pair's_order": {"agree": 1, "disagree": 0}, "mean_difference": 0.27, "mean_absolute_difference_as_percent_of_the_mean_size": 11.2, "mean_absolute_difference_in_changes_between_members_as_percent_of_their_mean_size": 3.3}, "CCSD(T) on a cluster against r²SCAN+rVV10": {"on_each_member's_sign": {"agree": 2, "disagree": 0}, "on_each_pair's_order": {"agree": 1, "disagree": 0}, "mean_difference": 0.285, "mean_absolute_difference_as_percent_of_the_mean_size": 11.8, "mean_absolute_difference_in_changes_between_members_as_percent_of_their_mean_size": 8.3}, "RPBE against r²SCAN+rVV10": {"on_each_member's_sign": {"agree": 2, "disagree": 0}, "on_each_pair's_order": {"agree": 1, "disagree": 0}, "mean_difference": -0.135, "mean_absolute_difference_as_percent_of_the_mean_size": 5.6, "mean_absolute_difference_in_changes_between_members_as_percent_of_their_mean_size": 8.3}}}, {"quantity": "the largest rise on the whole way from the reactants to the products, any desorption included, in eV", "methods_and_checks": ["Plane-wave PAW DFT on slabs in the DFT code, with no zero-point terms. A learned potential proposed the structures, r²SCAN+rVV10 converged them, and any other method is a single point on those. This sort of step missed our check against measurements. Against 6 measured barriers to the desorption of H₂ from Si, Ge and diamond, and of HCl and HBr from Ge, with zero-point terms added and the lowest of our mechanisms for each, r²SCAN+rVV10 was off by 0.33 eV on average (15% of their mean size), and too high in 4. On the same structures the error was 0.34 eV (15%) in HSE06-D3(BJ), 0.43 eV (19%) in rev-vdW-DF2, 0.49 eV (21%) in RPBE. Of 8 differences over 0.3 eV between those cases, r²SCAN+rVV10 had the right sign in 8, and was off by 0.63 eV (39%) on average. Most of the references rest on desorption peaks with an assumed prefactor, and are uncertain by about 15%. The largest misses, on diamond, are each for one mechanism. RPBE has no dispersion term, so can put a state that dispersion binds, as it does a large adsorbed molecule, far too high. The methods' agreement is therefore also counted without it. A value “on a cluster” is a hybrid's on the slab, corrected to the named method on a cluster that is cut from it, and so isn't independent of that hybrid's."], "members": [{"member": "Cl* + H* → HCl(g), with one atom from each of two neighbouring top atoms that aren't dimerised (SiH–Cl and SiH–H)", "r²SCAN+rVV10": 2.11, "CCSD(T) on a cluster": 2.37, "HSE06-D3(BJ)": 2.18, "rev-vdW-DF2": 1.97, "RPBE": 2.0, "ωB97M-V": 2.37}, {"member": "H* + H* → H₂(g), with one atom from each of two neighbouring top atoms that aren't dimerised (SiH–H and SiH–H)", "r²SCAN+rVV10": 2.71, "CCSD(T) on a cluster": 3.02, "HSE06-D3(BJ)": 2.65, "rev-vdW-DF2": 2.59, "RPBE": 2.55, "ωB97M-V": 2.99}], "agreement": {"margin": 0.03, "all methods but CCSD(T) on a cluster and RPBE": {"on_each_member's_sign": {"agree": 2, "disagree": 0}, "on_each_pair's_order": {"agree": 1, "disagree": 0}}, "all methods": {"on_each_member's_sign": {"agree": 2, "disagree": 0}, "on_each_pair's_order": {"agree": 1, "disagree": 0}}, "HSE06-D3(BJ) against r²SCAN+rVV10": {"on_each_member's_sign": {"agree": 2, "disagree": 0}, "on_each_pair's_order": {"agree": 1, "disagree": 0}, "mean_difference": 0.005, "mean_absolute_difference_as_percent_of_the_mean_size": 2.7, "mean_absolute_difference_in_changes_between_members_as_percent_of_their_mean_size": 21.7}, "rev-vdW-DF2 against r²SCAN+rVV10": {"on_each_member's_sign": {"agree": 2, "disagree": 0}, "on_each_pair's_order": {"agree": 1, "disagree": 0}, "mean_difference": -0.13, "mean_absolute_difference_as_percent_of_the_mean_size": 5.4, "mean_absolute_difference_in_changes_between_members_as_percent_of_their_mean_size": 3.3}, "ωB97M-V against r²SCAN+rVV10": {"on_each_member's_sign": {"agree": 2, "disagree": 0}, "on_each_pair's_order": {"agree": 1, "disagree": 0}, "mean_difference": 0.27, "mean_absolute_difference_as_percent_of_the_mean_size": 11.2, "mean_absolute_difference_in_changes_between_members_as_percent_of_their_mean_size": 3.3}, "CCSD(T) on a cluster against r²SCAN+rVV10": {"on_each_member's_sign": {"agree": 2, "disagree": 0}, "on_each_pair's_order": {"agree": 1, "disagree": 0}, "mean_difference": 0.285, "mean_absolute_difference_as_percent_of_the_mean_size": 11.8, "mean_absolute_difference_in_changes_between_members_as_percent_of_their_mean_size": 8.3}, "RPBE against r²SCAN+rVV10": {"on_each_member's_sign": {"agree": 2, "disagree": 0}, "on_each_pair's_order": {"agree": 1, "disagree": 0}, "mean_difference": -0.135, "mean_absolute_difference_as_percent_of_the_mean_size": 5.6, "mean_absolute_difference_in_changes_between_members_as_percent_of_their_mean_size": 8.3}}}, {"quantity": "the reaction energy, in eV", "methods_and_checks": ["Plane-wave PAW DFT on slabs in the DFT code, with no zero-point terms. A learned potential proposed the structures, r²SCAN+rVV10 converged them, and any other method is a single point on those. This sort of step missed our check against measurements. Against 6 measured barriers to the desorption of H₂ from Si, Ge and diamond, and of HCl and HBr from Ge, with zero-point terms added and the lowest of our mechanisms for each, r²SCAN+rVV10 was off by 0.33 eV on average (15% of their mean size), and too high in 4. On the same structures the error was 0.34 eV (15%) in HSE06-D3(BJ), 0.43 eV (19%) in rev-vdW-DF2, 0.49 eV (21%) in RPBE. Of 8 differences over 0.3 eV between those cases, r²SCAN+rVV10 had the right sign in 8, and was off by 0.63 eV (39%) on average. Most of the references rest on desorption peaks with an assumed prefactor, and are uncertain by about 15%. The largest misses, on diamond, are each for one mechanism. RPBE has no dispersion term, so can put a state that dispersion binds, as it does a large adsorbed molecule, far too high. The methods' agreement is therefore also counted without it. A value “on a cluster” is a hybrid's on the slab, corrected to the named method on a cluster that is cut from it, and so isn't independent of that hybrid's."], "members": [{"member": "Cl* + H* → HCl(g), with one atom from each of two neighbouring top atoms that aren't dimerised (SiH–Cl and SiH–H)", "r²SCAN+rVV10": 0.94, "CCSD(T) on a cluster": 0.94, "HSE06-D3(BJ)": 0.93, "rev-vdW-DF2": 0.89, "RPBE": 0.42, "ωB97M-V": 1.02}, {"member": "H* + H* → H₂(g), with one atom from each of two neighbouring top atoms that aren't dimerised (SiH–H and SiH–H)", "r²SCAN+rVV10": 0.2, "CCSD(T) on a cluster": 0.27, "HSE06-D3(BJ)": 0.22, "rev-vdW-DF2": 0.16, "RPBE": -0.09, "ωB97M-V": 0.33}], "agreement": {"margin": 0.03, "all methods but CCSD(T) on a cluster and RPBE": {"on_each_member's_sign": {"agree": 2, "disagree": 0}, "on_each_pair's_order": {"agree": 1, "disagree": 0}}, "all methods": {"on_each_member's_sign": {"agree": 1, "disagree": 1}, "on_each_pair's_order": {"agree": 1, "disagree": 0}}, "HSE06-D3(BJ) against r²SCAN+rVV10": {"on_each_member's_sign": {"agree": 2, "disagree": 0}, "on_each_pair's_order": {"agree": 1, "disagree": 0}, "mean_difference": 0.005, "mean_absolute_difference_as_percent_of_the_mean_size": 2.6, "mean_absolute_difference_in_changes_between_members_as_percent_of_their_mean_size": 4.1}, "rev-vdW-DF2 against r²SCAN+rVV10": {"on_each_member's_sign": {"agree": 2, "disagree": 0}, "on_each_pair's_order": {"agree": 1, "disagree": 0}, "mean_difference": -0.045, "mean_absolute_difference_as_percent_of_the_mean_size": 7.9, "mean_absolute_difference_in_changes_between_members_as_percent_of_their_mean_size": 1.4}, "ωB97M-V against r²SCAN+rVV10": {"on_each_member's_sign": {"agree": 2, "disagree": 0}, "on_each_pair's_order": {"agree": 1, "disagree": 0}, "mean_difference": 0.105, "mean_absolute_difference_as_percent_of_the_mean_size": 18.4, "mean_absolute_difference_in_changes_between_members_as_percent_of_their_mean_size": 6.8}, "CCSD(T) on a cluster against r²SCAN+rVV10": {"on_each_member's_sign": {"agree": 2, "disagree": 0}, "on_each_pair's_order": {"agree": 1, "disagree": 0}, "mean_difference": 0.035, "mean_absolute_difference_as_percent_of_the_mean_size": 6.1, "mean_absolute_difference_in_changes_between_members_as_percent_of_their_mean_size": 9.5}, "RPBE against r²SCAN+rVV10": {"on_each_member's_sign": {"agree": 1, "disagree": 1}, "on_each_pair's_order": {"agree": 1, "disagree": 0}, "mean_difference": -0.405, "mean_absolute_difference_as_percent_of_the_mean_size": 71.1, "mean_absolute_difference_in_changes_between_members_as_percent_of_their_mean_size": 31.1}}}]}